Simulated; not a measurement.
{"formula": "Lu2Ta2O7", "space_group": "Fd-3m", "property": "surface energy and work function", "of": {"face": "(1 0 0)", "terminations": ["5 O, with O at 0.27 Å beneath it as cut", "O, with Lu2Ta2 at 1.00 Å beneath it as cut"]}, "method": {"name": "r²SCAN on a slab", "program": "dft", "known_error": "In our r²SCAN tests, work functions were 0.2 eV too low on average and up to 0.7 (37 faces of 16 crystals), and five elements' mean surface energies within 21% of measurement; compounds' are untested."}, "notes": ["The surface stress is rough: in our test on one face of a metal, it went from 0.8 to 1.9 N/m with the mesh and the thickness.", "The cut breaks 19.4 Lu–O (2.20 to 2.36 Å) and 7.8 Ta–O (2.05 Å) bonds per nm², for the two new faces together.", "The slab's two sides differ, so its energy and stress are their means, and any pair of numbers is in the order of the terminations.", "The slab is bare and stoichiometric. A learned potential (PET-OMat) chose its cut and starting positions, from which r²SCAN relaxed it, with its middle held. A reconstruction may have been missed, and no other thickness was tried.", "The values leave out spin–orbit coupling."], "caution": "Some of these results are doubtful; see the notes after them.", "structure": {"origin_choice": 2, "cell": {"a": 10.145}, "sites": [["Lu", "16c", 0, 0, 0], ["Ta", "16d", 0.5, 0.5, 0.5], ["O", "8a", 0.125, 0.125, 0.125], ["O", "48f", 0.4015, 0.125, 0.125]], "relaxed_in": "r²SCAN", "starting_structure": "a guess, made by putting other elements into another crystal's structure, and relaxing or resizing it with learned potentials", "slab": {"atoms": 66, "thickness_A": 15.2, "surface_cell": {"a": 7.17, "b": 7.17, "gamma": 90.0}}}, "values": {"mean_surface_energy_J_per_m2": null, "work_function_eV": [4.59, 3.97], "mean_tensile_surface_stress_averaged_over_directions_N_per_m": -0.7, "outer_atoms_move_out_from_slab_middle_A": [{"O": {"least": -2.23, "greatest": -0.14}}, {"O": -0.06}]}, "ground_state": {"method": "r²SCAN", "program": "dft", "energy_above_hull_meV_per_atom": 126, "magnetic_order": "none"}, "notes_on_the_results": {"notes": ["Relaxed in a learned potential, the crystal would itself distort in this face's cell. That may have lowered the surface energy by up to 0.31 J/m², so it isn't given as a value. The slab's free planes may have distorted too, so its other values are less sure.", "Relaxing moves O atoms by up to 2.2 Å, so the values are of a face that has rearranged, and may no longer end as it was cut.", "Another cut of this face, which the learned potential puts about as low or lower, wasn't calculated to the end or failed a check.", "The remaining notes are on the crystal's structure and ground state.", "The ground state's bands, in r²SCAN, touch or overlap only slightly, and that functional can close a real gap."]}, "run_times": {"this_property": ["The learned potential PET-OMat, first guess at the structure, which DFT may not use (22 atoms): 9 s on 4 vCPUs (AMD EPYC).", "The learned potential PET-OMat, screening and relaxations of candidate slabs, 4 runs: from 86 s (at most 112 atoms, 1 face) to 4.3 min (at most 112 atoms, 7 faces) on 16 vCPUs (Intel Xeon), summing to 13 min.", "r²SCAN relaxation in a fixed cell, 4 runs (cell with vacuum): from 37 s (44 atoms, 36 k-points, 8 steps) to 5.8 min (66 atoms, 36 k-points, 12 steps) on 16 vCPUs (AMD EPYC), summing to 12 min.", "r²SCAN single point, 7 runs: from 25 s (44 atoms, 64 k-points, cell with vacuum) to 3.5 min (66 atoms, 64 k-points, cell with vacuum) on 16 vCPUs (AMD EPYC), summing to 10 min.", "r²SCAN single point with band energies, 2 runs (66 atoms, cell with vacuum): 2.5 min (48 k-points, bands at 14 k-points) and 5.2 min (64 k-points, bands at 20 k-points) on 16 vCPUs.", "Together these used 11 vCPU-hours.", "These runs were for 4 cuts of its faces together."]}}